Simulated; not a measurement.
{"formula": "Ti2AlC", "space_group": "P6_3/mmc", "property": "relaxed structure and ground state", "method": {"name": "rVV10", "program": "VASP 6.6.1", "in_general": "The crystal is relaxed with density functional theory in VASP, a plane-wave PAW code, using rVV10, a nonlocal van der Waals functional, with spin. DFT starts from a learned potential's guess (PET-MAD or PET-OMat) where that lies near the starting structure, and from the starting structure too where the guess goes far. A few collinear magnetic orders are tried wherever a moment survives, and the relaxation keeps the starting symmetry unless such an order lowers it. All this is at 0 K, for perfectly ordered crystals, without zero-point energy, spin–orbit coupling or a Hubbard U. VASP gives the energies, forces and stresses, and our own optimiser moves the atoms and the cell, with the stress corrected for the finite cutoff."}, "structure": {"cell": {"a": 3.075, "c": 13.725}, "sites": [["Ti", "4f", "1/3", "2/3", 0.5843], ["Al", "2c", "1/3", "2/3", 0.25], ["C", "2a", 0, 0, 0]], "relaxed_in": "rVV10", "starting_structure": "a calculated one from the Materials Project", "before_relaxation": {"space_group": "P6_3/mmc", "cell": {"a": 3.057, "c": 13.686}, "sites": [["Ti", "4f", "1/3", "2/3", 0.584], ["Al", "2c", "1/3", "2/3", 0.25], ["C", "2a", 0, 0, 0]]}}, "values": {"volume_Å3_per_atom": 14.05, "density_g_per_cm3": 3.98, "formation_energy_eV_per_atom": -0.664, "band_gap_eV": 0.0, "magnetic_order": "none"}, "notes_on_the_results": {"notes": ["Relaxed Ti₂AlC: space group P6_3/mmc, 8 atoms in the primitive cell, 14.05 Å³ per atom, 3.98 g/cm³", "Neighbours: Ti has 3 C at 2.12 Å, 3 Al at 2.89 Å and 9 Ti (3 at 2.92 and 6 at 3.08 Å). Al has 6 Ti at 2.89 Å and 6 Al at 3.08 Å [anticuboctahedron]. C has 6 Ti at 2.12 Å [CTi₆ octahedron, angles 87 to 93°].", "Formation energy: −0.664 eV per atom, from hcp Ti (space group P6_3/mmc), fcc Al (space group Fm-3m) and graphite (space group P6_3/mmc).", "Magnetism: no moments. No lower state came from starting with parallel spins.", "Band gap (rVV10): none, so it is a metal. The density of states at the Fermi level, averaged over about 0.1 eV, is 0.35 per eV per atom."]}, "run_times": {"this_calculation": ["VASP, rVV10 single point, 4 runs (8 atoms): from 31 s (300 k-points, light settings) to 55 s (507 k-points) on 16 vCPUs, summing to 3.0 min.", "The learned potential PET-OMat, finite-difference Hessian to precondition DFT's relaxation (8 atoms): 6 s on 4 vCPUs (AMD EPYC).", "VASP, rVV10 relaxation (8 atoms, 300 k-points, 4 steps): 1.9 min on 16 vCPUs (AMD EPYC).", "VASP, rVV10 single point with band energies (8 atoms, 507 k-points, bands at 114 k-points): 88 s on 16 vCPUs (Intel Xeon).", "Together these used 1.7 vCPU-hours."]}}